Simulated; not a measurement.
{"formula": "Mg2Pt2In", "space_group": "P4/mbm", "property": "orbital make-up of the electronic states", "method": {"name": "r²SCAN, with Löwdin's projections of the states", "program": "our DFT code", "known_error": "In our tests on 61 crystals, our DFT code and VASP agreed within 0.05 eV on a centre and 1 point on a share nine times in ten, but another choice of orbitals often changes a share by 10 to 60% of itself, and typically moves a centre by 0.1 eV, or by 0.3 for an early metal's d and 0.7 for a metal's p."}, "notes": ["Our DFT code projects the states on free atoms' orbitals, made orthogonal by Löwdin's method, and our own script averages over energy, so counts and shares are approximate.", "A shell's centre is the mean energy of the middle 80% of its filled states, over all its element's atoms, and its marks are the means around their 10% and 90% points. Its count includes its share of the bonds, so a formally empty shell has one too.", "Energies are from the Fermi level, and states are counted down to −12 eV, or −17 for In 5s and In 5p. A shell may have gaps between its marks, so its centre is a mean and needn't be a level. Weight in a distant band can pull a mark far out, and the centre too.", "Densities of states are of both spins, and are converged to about 5%, except beside narrow peaks and in dips. Those at the Fermi level are averaged over about 0.1 eV, so beside a steep edge they take in its tail.", "These states are calculated without spin–orbit coupling, which would split In 5p and Pt 5d."], "caution": "Some of these results are doubtful; see the notes after them.", "structure": {"cell": {"a": 7.635, "c": 3.009}, "sites": [["Mg", "4g", 0.1435, 0.6435, 0], ["Pt", "4h", 0.3481, 0.8481, 0.5], ["In", "2b", 0, 0, 0.5]], "relaxed_in": "r²SCAN", "starting_structure": "a calculated one from the Open Quantum Materials Database"}, "values": {"filled_shells": {"Pt 5d": {"electrons_per_atom": 9.3, "centre_eV": -3.35, "lower_mark_eV": -4.7, "upper_mark_eV": -2.0}, "In 5s": {"electrons_per_atom": 1.4, "centre_eV": -5.7, "lower_mark_eV": -8.6, "upper_mark_eV": -1.2}, "In 5p": {"electrons_per_atom": 2.4, "centre_eV": -3.78, "lower_mark_eV": -7.1, "upper_mark_eV": -0.6}}, "states_at_the_fermi_level_per_eV_per_atom": 0.24, "mean_states_per_eV_per_atom_in_ranges_from_the_fermi_level": {"−1.5 to 0 eV": 0.3, "−0.3 to 0 eV": 0.24, "0 to 0.3 eV": 0.3, "0 to 1.5 eV": 0.32}, "shares_at_the_fermi_level_percent": {"In 5p": 32, "Pt 5d": 23, "In 5s": 5, "the rest": 40}, "states_at_the_fermi_level_per_eV_per_atom_of_its_element": {"Pt 5d": 0.14, "In 5s": 0.058, "In 5p": 0.39}}, "ground_state": {"method": "r²SCAN", "program": "our DFT code", "energy_above_hull_meV_per_atom": 73, "magnetic_order": "none"}, "notes_on_the_results": {"notes": ["Within 1.5 eV of the Fermi level the density of states, per eV and atom and averaged over about 0.1 eV, is highest (0.42) at +0.40 eV. Within 1.5 eV of the Fermi level it is lowest (0.23) at −0.05 eV.", "The rest of the states lies in shells that aren't named, such as most elements' outer s, or in no orbital, as between the atoms. At the Fermi level it is so large that the named shells are a poor description. Most metals' empty p shells aren't projected on, so their neighbours' counts and shares take in part of that weight."]}, "run_times": {"this_property": ["Our DFT code, r²SCAN single point with density of states (10 atoms, 300 k-points, 1,782-point k-mesh for the density of states): 29 s on 16 vCPUs (Intel Xeon)."]}}